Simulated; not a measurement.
{"formula": "Cs3NbF6", "space_group": "P-1", "property": "relaxed structure and formation energy", "method": {"name": "r²SCAN", "program": "dft", "known_error": "On oxides and halides in our tests, it missed measured formation enthalpies by 0.07 eV per atom and volumes by 1% on average. Its competing phases and elements may have used any of our builds. Put on one zero, their energies agreed within 0.13 meV per atom in nine of ten, but about one magnetic run in fifty ended in another state."}, "notes": ["DFT took every step of the relaxation. No distortion of lower symmetry was looked for, except any that an order of spins or orbitals brings, so the crystal may be unstable against one.", "The hull is built from a list of measured and predicted phases of these elements, in the same method. Most of those were relaxed by a learned potential and then loosely by DFT, which in a few left the potential's cell as it was.", "In our tests the cohesive energies of 22 transition metals missed by 0.4 eV per atom on average, and a compound carries its elements' errors in proportion.", "A label such as Cs1 counts that element's sites, in the structure's order.", "The formation energy is relative to bcc Cs, bcc Nb and F₂ molecules.", "r²SCAN can choose the wrong magnetic order, or give one to a crystal that really has none."], "caution": "Some of these results are doubtful; see the notes after them.", "values": {"formation_energy_eV_per_atom": -3.03, "energy_above_hull_meV_per_atom": 40, "cohesive_energy_eV_per_atom": 4.41, "band_gap_eV": 0.89, "gap_is_direct": true, "least_direct_gap_eV": 0.89, "density_g_per_cm3": 4.49, "volume_Å3_per_atom": 22.41, "magnetic_order": "ferromagnetic", "kind_of_order_is_decided_in_this_method": false, "net_moment_μB_per_formula_unit": 2.0, "dimensions_of_bonding": 3, "is_polar": false, "nearest_neighbours_Å": {"Nb–F": 2.07, "Cs–F": 2.87}, "neighbours": {"Cs1": "6 F (4 at 2.87 and 2 at 2.92 Å) [CsF₆ octahedron, angles 83 to 97°]", "Cs2": "8 F at 2.98 to 3.44 Å [3 more F at 3.97 to 4.05 Å]", "Nb": "6 F (4 at 2.07 and 2 at 2.14 Å) [NbF₆ octahedron, angles 82 to 98°]", "F1": "1 Nb at 2.07 Å and 3 Cs (1 at 2.87, 1 at 2.98 and 1 at 3.04 Å)", "F2": "1 Nb at 2.07 Å and 4 Cs at 2.92 to 3.44 Å", "F3": "1 Nb at 2.14 Å and 4 Cs at 2.87 to 3.33 Å"}, "shortest_distances_of_other_pairs_Å": {"Cs–Nb": 3.9}, "lowest_mixture_of_other_formulas": [{"formula": "Cs2NbF6", "space_group": "P-3m1", "share_of_atoms": 0.675, "formation_energy_eV_per_atom": -3.279, "structure_is_from": "the Materials Project"}, {"formula": "CsF", "space_group": "Fm-3m", "share_of_atoms": 0.3, "formation_energy_eV_per_atom": -2.856, "structure_is_from": "the Materials Project"}, {"formula": "Nb", "share_of_atoms": 0.025}], "energy_above_that_mixture_meV_per_atom": 40}, "structure": {"cell": {"a": 6.54, "b": 6.889, "c": 6.923, "alpha": 62.27, "beta": 61.72, "gamma": 58.48}, "sites": [["Cs", "1a", 0, 0, 0], ["Cs", "2i", 0.2335, 0.2613, 0.2666], ["Nb", "1h", 0.5, 0.5, 0.5], ["F", "2i", 0.2359, 0.7953, 0.3479], ["F", "2i", 0.3223, 0.6125, 0.7898], ["F", "2i", 0.305, 0.2674, 0.6618]], "relaxed_in": "r²SCAN", "before_relaxation": {"source": "a calculated one from the Open Quantum Materials Database", "space_group": "P-1", "cell": {"a": 6.36, "b": 6.496, "c": 6.722, "alpha": 64, "beta": 62.89, "gamma": 61.23}, "sites": [["Cs", "1a", 0, 0, 0], ["Cs", "2i", 0.2411, 0.2604, 0.2609], ["Nb", "1h", 0.5, 0.5, 0.5], ["F", "2i", 0.2178, 0.7787, 0.3534], ["F", "2i", 0.304, 0.6084, 0.8034], ["F", "2i", 0.3451, 0.2211, 0.664]]}}, "notes_on_the_results": {"notes": ["Another state ties with parallel spins, which are shown by convention.", "The lowest orders that were compared lie within 1 meV per magnetic atom of each other, so in this method the crystal would order only below about 10 K, if at all, unless other pairs of spins couple more strongly.", "Another structure of this formula, one built by analogy with a form of Cs₃VF₆, in space group Fm-3m, lies 24 meV per atom above the crystal.", "The magnetic order is undecided, since the lowest states are too close to rank with confidence.", "The band gap is direct, at the zone-boundary point k = (0.5, 0.5, 0). Both edges of the gap belong to the majority spin. The valence bands are as high at the zone-boundary point k = (0, 0.5, 0), to within 0.01 eV. Here k is in the reciprocal axes of the conventional cell.", "Without a U, the gap in r²SCAN of a compound with moments on an open d shell can be several times too narrow."]}, "run_times": {"relaxation_and_ground_state": ["The learned potential PET-MAD, first guess at the structure, which DFT may not use (10 atoms): 21 s on 4 vCPUs (AMD EPYC).", "r²SCAN single point, 4 runs (10 atoms): from 15 s (100 k-points, light settings) to 22 s (48 k-points, spin-polarised) on 4 vCPUs (Intel Xeon), summing to 77 s.", "r²SCAN single point, 33 runs (spin-polarised): from 6 s (10 atoms, 90 k-points, light settings) to 47 s (10 atoms, 6×6×6 k-mesh) on 16 vCPUs, summing to 8.2 min.", "r²SCAN relaxation, 4 runs (10 atoms, spin-polarised): from 20 s (48 k-points, 7 steps) to 82 s (80 k-points, 14 steps) on 16 vCPUs (Intel Xeon), summing to 3.0 min.", "r²SCAN single point with band energies, 2 runs (10 atoms, 180 k-points, spin-polarised): 24 s (bands at 262 k-points) and 27 s (bands at 22 k-points) on 16 vCPUs (Intel Xeon).", "Together these used 3.3 vCPU-hours."]}}